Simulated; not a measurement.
{"formula": "InGaN2", "space_group": "Pmc2_1", "property": "point defect", "of": {"defect": "O on N's site", "site": ["N", "2b", 0.5, 0.3573, 0.1423]}, "method": {"name": "r²SCAN supercell at one k-point, searched from several starting structures in PBEsol, corrected for its size, and set against HSE06's band edges", "program": "VASP 6.6.1, with our DFT code for the band edges and the permittivity, and pydefect 0.10.1 for the correction", "known_error": "Twenty donors' levels were 0.15 eV from measured ones on average, but the seven deeper than 0.1 eV were 0.4 off and the worst 1.4; formation energies were 0.5 eV off for Schottky and Frenkel pairs, nearly all in halides, and a like calculation of neutral oxygen vacancies was 0.8 eV off."}, "notes": ["A DX centre isn't ruled out, since the search has missed that deep state of charge −1 in other such donors. Only the nearest neighbours are listed, so longer bonds may be left out."], "caution": "Some of these results are doubtful; see the notes after them.", "structure": {"cell": {"a": 3.344, "b": 5.855, "c": 5.452}, "sites": [["In", "2a", 0, 0.1736, 0], ["Ga", "2b", 0.5, 0.3394, 0.499], ["N", "2a", 0, 0.1838, 0.6014], ["N", "2b", 0.5, 0.3573, 0.1423]], "relaxed_in": "r²SCAN", "starting_structure": "an ordered model of a disordered alloy, made by putting other elements into a structure from the Materials Project or the Crystallography Open Database and relaxing it with the learned potential PET-OMat"}, "values": {"host_band_gap_eV": 1.59, "stable_charges": [1, 0], "transition_levels": [{"charges": "+1/0", "above_valence_band_eV": 1.57, "below_conduction_band_eV": 0.01, "kind": "shallow donor"}], "formation_energy_with_fermi_level_at_valence_band_top_eV": {"+1": -1.32, "0": 0.25}, "formation_energy_with_fermi_level_in_mid_gap_eV": -0.53, "growth_for_these_energies": {"chemical_potentials_from_elements_at_0_K_eV": {"O": -3.09, "N": -0.2}, "in_equilibrium_with": ["the phases into which the crystal would decompose, in its place", "elemental In", "solid GaN from the Materials Project", "solid InO from Alexandria"]}}, "ground_state": {"method": "r²SCAN", "program": "our DFT code", "energy_above_hull_meV_per_atom": 33, "magnetic_order": "none"}, "notes_on_the_results": {"notes": ["Charges from +1 to −1 were calculated, in a supercell of 64 atoms whose images lie 10.4 Å apart. There, at one mean-value k-point, away from Γ, VASP relaxed eight defect structures with PBEsol, and then, with r²SCAN, the best at each charge that the defect held. A relaxation stops, often at its first step in the second functional, once it is predicted to gain under 4 meV more in the first or 8 meV in the second, and that gain is counted. One that runs out of steps may have up to 50 meV left. The size correction (after Kumagai and Oba) uses a static permittivity of 11.2 to 12.4 by axis. Of two sites it is on the one that is lowest at a charge of +1, by 0.13 eV in PBEsol. Its other charges were started only there, and on another site its levels may differ.", "Aligned by the mean electrostatic potential, HSE06's valence-band top lies 0.52 eV below r²SCAN's, and its conduction-band bottom 0.21 eV above r²SCAN's, whose gap is 0.86 eV with the supercell's settings. Unless it is said below, a deep level stays put while those edges move, so its depth changes by that edge's shift.", "The level (+1/0) is shallow: no deeper state of its electron was found by a search that began in PBEsol, and a hydrogen-like model with a calculated band mass of 0.12 free-electron masses binds it by roughly 0.012 eV.", "At a charge of +1, it has 2 Ga at 2.01 Å and 2 In at 2.21 Å, where N had 2 Ga at 1.94 Å and 2 In at 2.13 Å.", "By these energies the crystal can't form from N₂ at 1000 K and 1 bar (−1.03 eV for N), so, of the growths that its competing phases allow, the one that needs the least of that gas is taken, whether or not it is the best. These energies put the crystal 33 meV per atom above its competing phases of other formulas, so it is taken as level with them, which narrows the chemical potentials' range or fixes them.", "With the Fermi level less than 1.32 eV above the valence-band top its energy is below zero, so it would form until it had pushed the Fermi level back.", "The remaining notes are on the crystal's structure and ground state.", "At its size, the gap in r²SCAN is typically 20 to 40% too narrow, by our tests, and can be under half the real one."]}, "run_times": {"this_property": ["Our DFT code, r²SCAN single point (8 atoms, 90 k-points): 5 s on 4 vCPUs (AMD EPYC).", "Our DFT code, HSE06 single point (8 atoms, 160 k-points): 19 s on 16 vCPUs (AMD EPYC).", "Our DFT code, r²SCAN single point with band energies (8 atoms, 250 k-points, bands at 4 k-points): 8 s on 4 vCPUs (AMD EPYC).", "Our DFT code, r²SCAN DFPT Γ-point phonons, permittivity and Born charges with their ground state (8 atoms, 224 k-points, further k-points of its own for the field's response): 33 s on 16 vCPUs (AMD EPYC).", "pydefect, finite-size charge corrections, 7 runs: 2 to 3 s each on 4 vCPUs (AMD EPYC), summing to 16 s.", "Its runs, timed or not, include those on the perfect crystal, and any on an element, but not those behind its hull of competing phases."]}}